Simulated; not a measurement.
{"formula": "BaHfSi3O9", "space_group": "P-6c2", "property": "point defect", "of": {"defect": "P on Si's site"}, "method": {"name": "HSE06 supercell at one k-point, with the atoms held where r²SCAN left them after a search in PBEsol, and corrected for its size", "program": "VASP 6.6.1, with our DFT code for the band gap and the permittivities, and pydefect 0.10.1 for the correction", "known_error": "Twenty donors' levels were 0.13 eV from measured ones on average, but the eight deeper than 0.1 eV were 0.3 off and the worst 1.2."}, "notes": ["Charges from +1 to −1 were calculated, in a supercell of 84 atoms whose images lie 10.0 Å apart. There, at one mean-value k-point, away from Γ, VASP relaxed twelve defect structures with PBEsol, and then, with r²SCAN, the best at each charge that the defect held. A relaxation stops, often at its first step in the second functional, once it is predicted to gain under 4 meV more in the first or 8 meV in the second, and that gain is counted. One that runs out of steps may have up to 50 meV left. The size correction (after Kumagai and Oba) uses a static permittivity of 8.5 to 8.9 by axis.", "VASP then ran HSE06 on four of the defect's structures and on the perfect cell, with the atoms held. Those are the states that were stable in r²SCAN or might become so, and the hybrid hasn't tested any other charge. The valence-band top is the perfect cell's highest level, moved by r²SCAN's step from its k-point to the true top, and the gap of 6.5 eV is HSE06's by our DFT code. These values leave out spin–orbit coupling, which hardly changes the ground state's gap.", "Only the nearest neighbours are listed, so longer bonds may be left out.", "The remaining notes are on the crystal's structure and ground state.", "The gap in r²SCAN is typically 20 to 30% too narrow, by our tests."], "caution": "Some of these results are doubtful; see the notes after them.", "values": {"host_band_gap_eV": 6.48, "stable_charges": [1, -1], "transition_levels": [{"charges": "+1/-1", "above_valence_band_eV": 5.13, "below_conduction_band_eV": 1.35}]}, "structure": {"cell": {"a": 6.772, "c": 10.021}, "sites": [["Ba", "2a", 0, 0, 0], ["Hf", "2c", "1/3", "2/3", 0], ["Si", "6k", 0.4443, 0.0529, 0.25], ["O", "6k", 0.4202, 0.2827, 0.25], ["O", "12l", 0.0869, 0.4081, 0.1165]], "relaxed_in": "r²SCAN", "starting_structure": "a calculated one from the Materials Project"}, "ground_state": {"method": "r²SCAN", "program": "our DFT code", "energy_above_hull_meV_per_atom": 0, "magnetic_order": "none"}, "notes_on_the_results": {"notes": ["As the Fermi level rises through the gap, the defect's charge goes from +1 to −1. (+1/−1) lies 5.13 eV above the valence-band top and 1.35 eV below the conduction-band bottom. It takes more than one electron at once (negative U), and there the charge 0 lies 1.23 eV higher by a hydrogen-like estimate.", "Counting from the valence-band top, the study from r²SCAN's energies, in the same gap, has (+1/−1) at 5.07 eV.", "At a charge of +1, it has 4 O at 1.52 to 1.57 Å, where Si had 4 O at 1.61 to 1.64 Å. At a charge of −1, it has 3 O at 1.60 to 1.69 Å, where Si had 4 O at 1.61 to 1.64 Å (of which 1 O is now 2.95 Å away), and one O atom has moved 1.4 Å away from the defect's site.", "At a charge of +1 at least one starting structure didn't settle, or rearranged the whole cell, and is left out.", "HSE06 often makes so wide a gap too narrow, by a few tenths of an eV or, in the widest, by over 2 eV, so levels may lie further from one edge or both than is given, and one just inside the true gap may be missed."]}, "run_times": {"this_property": ["Our DFT code, r²SCAN single point (28 atoms, 48 k-points): 12 s on 4 vCPUs (AMD EPYC 9R45).", "Our DFT code, HSE06 single point with band energies (28 atoms, 18 k-points, bands at 1 k-point): 69 s on 16 vCPUs (AMD EPYC).", "Our DFT code, r²SCAN single point with band energies (28 atoms, 75 k-points, bands at 4 k-points): 25 s on 4 vCPUs (AMD EPYC).", "Our DFT code, r²SCAN DFPT Γ-point phonons, permittivity and Born charges with their ground state (28 atoms, 48 k-points, further k-points of its own for the field's response): 93 s on 16 vCPUs (AMD EPYC).", "pydefect, finite-size charge corrections, 17 runs: 2 to 5 s each on 4 vCPUs (AMD EPYC), summing to 41 s.", "Its runs, timed or not, include those on the perfect crystal, and the semilocal search for the defect's structures."]}}